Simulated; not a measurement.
{"formula": "YSbSe3", "space_group": "P2_1/m", "property": "point defect", "of": {"defect": "interstitial H"}, "method": {"name": "DD-RSH-CAM supercell at one k-point, with the atoms held where r²SCAN+rVV10 left them after a search in PBEsol, and corrected for its size", "program": "VASP 6.6.1, with our DFT code for the band gap and the permittivities, and pydefect 0.10.1 for the correction", "known_error": "Hydrogen's levels were 0.13 eV from measured ones on average in eight semiconductors."}, "notes": ["Charges from +1 to −1 were calculated, in a supercell of 50 atoms whose images lie 10.9 Å apart. There, at one mean-value k-point, away from Γ, VASP relaxed eleven defect structures with PBEsol, and then, with r²SCAN+rVV10, the best at each charge that the defect held. A relaxation stops, often at its first step in the second functional, once it is predicted to gain under 4 meV more in the first or 8 meV in the second, and that gain is counted. One that runs out of steps may have up to 50 meV left. The size correction (after Kumagai and Oba) uses a static permittivity of 8 to 28 by axis.", "Only its likeliest places were calculated, so a lower one may have been missed. Only the nearest neighbours are listed, so longer bonds may be left out.", "The remaining notes are on the crystal's structure and ground state.", "Without spin–orbit coupling, a narrow gap in r²SCAN+rVV10 of a compound of Sb, Te, Hg or Tl can be too wide as well as too narrow."], "values": {"host_band_gap_eV": 1.46, "stable_charges": [1, -1], "transition_levels": [{"charges": "+1/-1", "above_valence_band_eV": 0.94, "below_conduction_band_eV": 0.51}]}, "structure": {"cell": {"a": 7.237, "b": 4.044, "c": 9.69, "beta": 90.37}, "sites": [["Y", "2e", 0.0745, 0.25, 0.1839], ["Sb", "2e", 0.4128, 0.25, 0.7979], ["Se", "2e", 0.1, 0.25, 0.6569], ["Se", "2e", 0.4211, 0.25, 0.3424], ["Se", "2e", 0.7718, 0.25, 0.9921]], "relaxed_in": "r²SCAN+rVV10", "starting_structure": "a calculated one from the Alexandria database"}, "ground_state": {"method": "r²SCAN+rVV10", "program": "our DFT code", "energy_above_hull_meV_per_atom": 30, "magnetic_order": "none"}, "notes_on_the_results": {"notes": ["VASP then ran DD-RSH-CAM on three of the defect's structures and on the perfect cell, with the atoms held. Those are the states that were stable in r²SCAN or might become so, and the hybrid hasn't tested any other charge. The valence-band top is the perfect cell's highest level, moved by r²SCAN's step from its k-point to the true top, and the gap of 1.5 eV is DD-RSH-CAM's by our DFT code. These values leave out spin–orbit coupling, which narrows the ground state's gap by 0.05 eV. DD-RSH-CAM's share of exact exchange falls from 100% at short range to 12% at long range, which is the inverse of the crystal's electronic permittivity, and is half way between at 0.4 Å.", "As the Fermi level rises through the gap, the defect's charge goes from +1 to −1. (+1/−1) lies 0.94 eV above the valence-band top and 0.51 eV below the conduction-band bottom. It takes more than one electron at once (negative U), and there the charge 0 lies 0.20 eV higher.", "Counting from the valence-band top, the study from r²SCAN+rVV10's energies, in HSE06's gap of 1.3 eV, has (+1/−1) at 0.71 eV. That puts (+1/−1) 0.63 eV below HSE06's conduction-band bottom.", "At a charge of +1, it has 1 Se at 1.48 Å. At a charge of −1, it has 2 Y at 2.09 Å."]}, "run_times": {"this_property": ["Our DFT code, r²SCAN DFPT permittivity and Born charges with their ground state (10 atoms, 96 k-points, further k-points of its own for the field's response): 2.0 min on 4 vCPUs (Intel Xeon 6975P-C).", "Our DFT code, RPA@r²SCAN dielectric matrix at one q-point with its ground state (10 atoms, 2 k-points, 1,183 empty bands, 150 eV screening cutoff): 18 s on 16 vCPUs (AMD EPYC).", "Our DFT code, DD-RSH-CAM single point (10 atoms, 72 k-points): 4.8 min on 16 vCPUs (AMD EPYC).", "Our DFT code, DD-RSH-CAM's screened stand-in single point with band energies (10 atoms, 72 k-points, bands at 3 k-points): 5.9 min on 16 vCPUs (Intel Xeon).", "Our DFT code, r²SCAN single point, 2 runs (10 atoms): 13 s (36 k-points) and 20 s (140 k-points) on 4 vCPUs (AMD EPYC).", "Our DFT code, r²SCAN single point with band energies (10 atoms, 36 k-points, bands at 86 k-points): 12 s on 16 vCPUs (AMD EPYC).", "Our DFT code, r²SCAN single point with band energies, 2 runs (10 atoms, 36 k-points): 12 s (bands at 22 k-points) and 22 s (bands at 29 k-points) on 4 vCPUs (AMD EPYC).", "Our DFT code, HSE06 single point with band energies (10 atoms, 72 k-points, bands at 3 k-points): 4.0 min on 16 vCPUs (Intel Xeon).", "Our DFT code, r²SCAN single point with band energies (10 atoms, 72 k-points, bands at 4 k-points): 11 s on 4 vCPUs (Intel Xeon 6975P-C).", "Our DFT code, r²SCAN DFPT Γ-point phonons, permittivity and Born charges with their ground state (10 atoms, 96 k-points, further k-points of its own for the field's response): 68 s on 16 vCPUs (AMD EPYC).", "pydefect, finite-size charge corrections, 13 runs: 2 to 4 s each on 4 vCPUs, summing to 30 s.", "Its runs, timed or not, include those on the perfect crystal, and the semilocal search for the defect's structures."]}}